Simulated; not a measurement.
{"formula": "Cu2GeSe3", "space_group": "Imm2", "property": "Raman spectrum", "method": {"name": "harmonic modes at Γ, from force constants by perturbation theory in r²SCAN", "program": "The DFT code, with our own scripts for the modes and their symmetries", "known_error": "In our tests on 8 metals, half of 23 measured Raman lines were met within 2.1%, but three were 13 to 15% off."}, "notes": ["The lines' areas aren't calculated.", "The k-points can move a metal's low modes far: in our tests a denser mesh raised one by half in one metal, and made a large imaginary one real in another.", "The remaining notes are on the crystal's structure and ground state.", "r²SCAN puts Cu's and Ag's filled d levels too high, so such a compound's gap is typically 0.6 to 1.1 eV too narrow, and can close."], "caution": "Some of these results are doubtful; see the notes after them.", "values": {"lines_allowed_by_symmetry": 15, "strongest_line_cm-1": null, "strongest_line_percent_of_area": null, "strongest_line_efficiency_1e-9_per_cm_per_sr": null, "total_efficiency_1e-9_per_cm_per_sr": null, "lines": [{"frequency_cm-1": 53, "symmetry": "A2", "kinetic_energy_and_motion": "Cu 57%, Se 43%"}, {"frequency_cm-1": 76, "symmetry": "B1", "kinetic_energy_and_motion": "Se 46%, Ge 32%, Cu 22%"}, {"frequency_cm-1": 86, "symmetry": "B2", "kinetic_energy_and_motion": "Cu 56%, Se 28%, Ge 16%"}, {"frequency_cm-1": 94, "symmetry": "A1", "kinetic_energy_and_motion": "Cu 61%, Se 28%"}, {"frequency_cm-1": 142, "symmetry": "A1", "kinetic_energy_and_motion": "Cu 75%, Se 15%; stretches Cu–Se"}, {"frequency_cm-1": 142, "symmetry": "B2", "kinetic_energy_and_motion": "Cu 60%, Se 34%"}, {"frequency_cm-1": 175, "symmetry": "B2", "kinetic_energy_and_motion": "Se 75%, Cu 25%; stretches Cu–Se"}, {"frequency_cm-1": 180, "symmetry": "B1", "kinetic_energy_and_motion": "Ge 51%, Se 48%; stretches Ge–Se"}, {"frequency_cm-1": 181, "symmetry": "B2", "kinetic_energy_and_motion": "Se 66%, Cu 30%; stretches Cu–Se"}, {"frequency_cm-1": 182, "symmetry": "A1", "kinetic_energy_and_motion": "Se 96%"}, {"frequency_cm-1": 197, "symmetry": "A1", "kinetic_energy_and_motion": "Se 60%, Cu 34%; stretches Cu–Se"}, {"frequency_cm-1": 199, "symmetry": "B1", "kinetic_energy_and_motion": "Se 52%, Cu 48%; stretches Cu–Se"}, {"frequency_cm-1": 202, "symmetry": "A2", "kinetic_energy_and_motion": "Se 57%, Cu 43%; stretches Cu–Se"}, {"frequency_cm-1": 249, "symmetry": "A1", "kinetic_energy_and_motion": "Ge 54%, Se 46%; stretches Ge–Se"}, {"frequency_cm-1": 270, "symmetry": "B2", "kinetic_energy_and_motion": "Ge 58%, Se 42%; stretches Ge–Se"}], "optical_modes_by_where_symmetry_allows_them": {"Raman": "2A2", "Raman and infrared": "5A1 + 3B1 + 5B2"}}, "structure": {"cell": {"a": 3.986, "b": 11.727, "c": 5.537}, "sites": [["Cu", "4d", 0, 0.3327, 0], ["Ge", "2a", 0, 0, 0.0293], ["Se", "2b", 0, 0.5, 0.255], ["Se", "4d", 0, 0.1699, 0.2629]], "relaxed_in": "r²SCAN", "starting_structure": "a calculated one from the Materials Project"}, "ground_state": {"method": "r²SCAN", "program": "dft", "energy_above_hull_meV_per_atom": 12, "magnetic_order": "none"}, "notes_on_the_results": {"notes": ["In r²SCAN the crystal has no gap, so any laser would be in resonance.", "A separate calculation of its harmonic spectrum, by frozen waves, found no imaginary mode at its own wavevectors."]}, "run_times": {"this_property": ["r²SCAN DFPT Γ-point phonons with their ground state (6 atoms, 648 k-points): 15 min on 16 vCPUs (AMD EPYC)."]}}